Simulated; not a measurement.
{"formula": "CaCuScSe3", "space_group": "P2_1/m", "property": "relaxed structure and formation energy", "method": {"name": "r²SCAN", "program": "dft", "known_error": "On compounds other than oxides and halides in our tests, it missed measured formation enthalpies by 0.06 eV per atom and volumes by 1.6% on average. Its competing phases and elements may have used one too. Put on one zero, their energies agreed within 0.13 meV per atom in nine of ten, but about one magnetic run in fifty ended in another state."}, "notes": ["A learned potential took the relaxation's first steps, and DFT finished it. No distortion of lower symmetry was looked for, except any that an order of spins or orbitals brings, so the crystal may be unstable against one.", "The hull is built from a list of measured and predicted phases of these elements, in the same method. Most of those were relaxed by a learned potential and then loosely by DFT, which in a few left the potential's cell as it was.", "In our tests the cohesive energies of 22 transition metals missed by 0.4 eV per atom on average, and a compound carries its elements' errors in proportion.", "A label such as Se1 counts that element's sites, in the structure's order.", "Our list of phases has no other structure of this formula, so none was compared.", "r²SCAN puts Cu's and Ag's filled d levels too high, so such a compound's gap is typically 0.6 to 1.1 eV too narrow, and can close."], "caution": "Some of these results are doubtful; see the notes after them.", "structure": {"cell": {"a": 7.959, "b": 3.889, "c": 8.827, "beta": 103.99}, "sites": [["Ca", "2e", 0.1953, 0.25, 0.2491], ["Cu", "2e", 0.0807, 0.25, 0.5837], ["Sc", "2e", 0.6757, 0.25, 0.1671], ["Se", "2e", 0.0969, 0.25, 0.8627], ["Se", "2e", 0.5664, 0.25, 0.8448], ["Se", "2e", 0.7554, 0.25, 0.4798]], "relaxed_in": "r²SCAN", "before_relaxation": {"source": "a calculated one from the Alexandria database", "space_group": "P2_1/m", "cell": {"a": 7.966, "b": 3.907, "c": 8.902, "beta": 104.07}, "sites": [["Ca", "2e", 0.1964, 0.25, 0.2514], ["Cu", "2e", 0.0823, 0.25, 0.5856], ["Sc", "2e", 0.6767, 0.25, 0.1671], ["Se", "2e", 0.0952, 0.25, 0.8637], ["Se", "2e", 0.5666, 0.25, 0.8457], ["Se", "2e", 0.7525, 0.25, 0.479]]}}, "values": {"formation_energy_eV_per_atom": -1.642, "energy_above_hull_meV_per_atom": 0, "cohesive_energy_eV_per_atom": 4.57, "band_gap_eV": 0.58, "gap_is_direct": false, "least_direct_gap_eV": 0.63, "density_g_per_cm3": 4.83, "volume_Å3_per_atom": 22.09, "magnetic_order": "none", "dimensions_of_bonding": 3, "is_polar": false, "nearest_neighbours_Å": {"Cu–Se": 2.43, "Sc–Se": 2.68, "Ca–Se": 2.97}, "neighbours": {"Ca": "7 Se at 2.97 to 3.31 Å and 1 Cu at 3.30 Å", "Cu": "4 Se (1 at 2.43, 2 at 2.48 and 1 at 2.53 Å), 2 Cu at 2.59 Å and 2 Sc at 3.21 Å [CuSe₄ tetrahedron, angles 100 to 118°]", "Sc": "6 Se at 2.68 to 2.77 Å and 2 Cu at 3.21 Å [ScSe₆ octahedron, angles 85 to 96°]", "Se1": "1 Cu at 2.43 Å, 2 Sc at 2.71 Å and 3 Ca (2 at 3.01 and 1 at 3.31 Å)", "Se2": "3 Sc (2 at 2.72 and 1 at 2.77 Å) and 2 Ca at 2.97 Å", "Se3": "3 Cu (2 at 2.48 and 1 at 2.53 Å), 1 Sc at 2.68 Å and 2 Ca at 3.03 Å"}, "shortest_distances_of_other_pairs_Å": {"Ca–Ca": 3.89, "Sc–Sc": 3.89}, "lowest_mixture_of_other_formulas": [{"formula": "CuScSe2", "space_group": "C2/m", "share_of_atoms": 0.667, "formation_energy_eV_per_atom": -1.293, "structure_is_from": "the Materials Project"}, {"formula": "CaSe", "space_group": "Fm-3m", "share_of_atoms": 0.333, "formation_energy_eV_per_atom": -2.324, "structure_is_from": "the Materials Project"}], "energy_above_that_mixture_meV_per_atom": -5}, "notes_on_the_results": {"notes": ["With a gap as narrow as this crystal's, r²SCAN can put the wrong valley lowest, as it does in Ge.", "Through its 7 Se, Ca shares faces with 2 Ca, edges with 2 Ca, 3 Cu and 4 Sc, and corners with 3 Cu and 6 Sc. Through its 4 Se, Cu shares edges with 3 Ca, 2 Cu and 2 Sc, and corners with 3 Ca, 2 Cu (Cu–Se–Cu 103°) and 1 Sc. Through its 6 Se, Sc shares edges with 4 Ca, 2 Cu and 4 Sc, and corners with 6 Ca and 1 Cu.", "The formation energy is relative to fcc Ca, fcc Cu, hcp Sc (ferromagnetic in r²SCAN, unlike the real metal; the moments lower that metal by about 40 meV per Sc atom) and trigonal Se.", "The relaxed crystal is itself among the listed phases, one from Alexandria.", "No moments survive from a start with parallel spins.", "The band gap is indirect, from Γ to the zone-boundary point k = (0, 0, 0.5). The least direct gap lies at Γ. Here k is in the reciprocal axes of the conventional cell."]}, "run_times": {"relaxation_and_ground_state": ["The learned potential PET-MAD, first guess at the structure, which DFT may not use (12 atoms): 23 s on 4 vCPUs (AMD EPYC).", "r²SCAN single point, 2 runs (12 atoms): 19 s (36 k-points, spin-polarised) and 26 s (150 k-points) on 4 vCPUs (AMD EPYC).", "r²SCAN single point (12 atoms, 192 k-points): 12 s on 16 vCPUs (AMD EPYC).", "r²SCAN relaxation (12 atoms, 72 k-points, 5 steps): 14 s on 16 vCPUs (AMD EPYC).", "r²SCAN single point with band energies (12 atoms, 80 k-points, bands at 162 k-points): 18 s on 16 vCPUs (AMD EPYC).", "r²SCAN single point with band energies, 2 runs (12 atoms, 80 k-points): 15 s (bands at 10 k-points) and 19 s (bands at 33 k-points) on 4 vCPUs (AMD EPYC).", "Together these used 19 vCPU-minutes."]}}